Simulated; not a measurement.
{"material": "amorphous Zn₄₉Si₃₀In₂₁ oxide", "nominal_atomic_percent": {"In": 8.73, "O": 58.42, "Si": 12.47, "Zn": 20.37}, "how_its_cells_were_made": "The learned potential PET-MAD-S 1.6 cooled 6 melts of about 98 atoms (starting temperature 3400 to 4000 K) at 75 to 88 K/ps, with its pressure corrected to DFT's, to 45% of their starting temperature, and then to 300 K in a few ps. VASP, in r²SCAN+rVV10 without spin, then relaxed each glass's atoms and volume at 0 K. Springs kept the hot anions from pairing. So fast a quench leaves more disorder than a real glass has, and the composition may really crystallise or unmix.", "cells": 6, "density": {"method": "The volume that VASP's r²SCAN+rVV10 gave after the learned potential's quench.", "known_error": "It was 4% from the measured density (root mean square) in 45 oxide glasses and dense films.", "g_per_cm3": 4.85}, "thermal_conductivity": {"method": "Calculated by the harmonic theory of Allen and Feldman, in r²SCAN+rVV10 without spin, by our plane-wave PAW DFT code. That relaxed each cell's atoms again at its volume, to 0.003 eV/Å, and found its force constants by perturbation theory, at 500 eV and Γ. They were interpolated to 4×4×4 wavevectors, with the long-ranged forces of the Born charges. A mode's diffusivity sums its couplings to the others by the heat flux, and we gave that sum's delta function a Gaussian's standard deviation of 1.1 to 1.2 meV, which is four spacings of the lower half of the modes. The modes have Bose–Einstein statistics, and the structure is frozen at every temperature. Anharmonicity, the long free paths of sound waves, any electrons' heat and a film's interfaces are left out.", "known_error": "It usually reads low, and it failed its check on films. For about 55 bulk oxide glasses at room temperature, it gave a median 0.8 of the measured value, and 0.65 to 1.1 for eight in ten. About a quarter of those were measured as diffusivities, which we multiplied by our own heat capacities. For 19 oxide and nitride films the median was 0.8 too, but that range was 0.5 to 1.6, and it predicted the changes between one laboratory's films no better than assuming none. In–Zn and In–Ga–Zn oxides read 0.45 to 0.75, and no oxide of Hf or Zr could be checked. Other temperatures are nearly unchecked, and the cold values can be much lower still, as Si₃N₄'s was at 100 K.", "numerical_tests": "In tests on three to fourteen oxide cells each, other k-points, a higher cutoff or HSE06 moved the value at 300 K by under 2%. Twice the atoms moved Al₂O₃'s by 2%, and SiO₂'s by −1 ± 8%. VASP's force constants, with our own sum, agreed within 3% in two cells.", "at_300_k_w_per_m_k": 0.649, "its_standard_error_over_the_cells": 0.009, "by_cell_at_300_k_w_per_m_k": {"1": 0.66, "2": 0.657, "3": 0.651, "4": 0.66, "5": 0.606, "6": 0.658}, "thermal_diffusivity_at_300_k_mm2_per_s": 0.269, "by_temperature_w_per_m_k": {"100 K": 0.395, "150 K": 0.5, "200 K": 0.568, "250 K": 0.615, "300 K": 0.649, "400 K": 0.692, "500 K": 0.718, "600 K": 0.734}}, "minimum_thermal_conductivity": {"method": "Cahill and Pohl's formula, for comparison, with the speeds of sound from Voigt's averages of VASP's r²SCAN+rVV10 elastic constants. For those a learned potential proposed how the ions follow a strain.", "known_error": "For about 75 oxides and nitrides, the value at 300 K was a median 1.0 times the measured one, and 0.7 to 1.6 for eight in ten. Such cells' Young's moduli average about a fifth under the measured ones, so the speeds are probably a tenth low.", "longitudinal_and_transverse_speeds_km_per_s": [5.15, 2.58], "at_300_k_w_per_m_k": 0.95, "at_high_temperature_w_per_m_k": 1.1}, "thermodynamics": {"method": "Our harmonic sums over the same r²SCAN+rVV10 modes of our DFT code, at constant volume.", "known_error": "They weren't checked against measurements. They leave out anharmonicity, expansion, the glass transition and the configurational entropy.", "heat_capacity_j_per_g_k": {"100 K": 0.223, "150 K": 0.32, "200 K": 0.395, "250 K": 0.453, "300 K": 0.497, "400 K": 0.558, "500 K": 0.596, "600 K": 0.62}, "vibrational_entropy_at_300_k_j_per_k_and_mole_of_atoms": 20.1, "zero_point_energy_mev_per_atom": 75.0}, "vibrations": {"method": "Our sums over the same harmonic r²SCAN+rVV10 modes and Allen–Feldman diffusivities of our DFT code, with the cells pooled. A participation ratio is 1 where all atoms share a mode's energy equally.", "known_error": "They weren't checked against measurements. In four cells of various glasses, VASP's wavenumbers agreed within about 5 cm⁻¹ (root mean square). So small a cell describes the lowest band poorly, and overstates a localised mode's participation ratio.", "columns": ["per cent of the modes", "their mean diffusivity in mm²/s", "per cent of the conductivity at 300 K", "their mean participation ratio at Γ", "per cent of the infrared intensity at Γ, by the Born charges of every cell"], "by_wavenumber_per_cm": {"0 to 100": [10.7, 0.499, 27.3, 0.25, 1.1], "100 to 200": [20.4, 0.36, 36.3, 0.35, 5.5], "200 to 300": [13.9, 0.22, 14.1, 0.37, 8.1], "300 to 400": [11.4, 0.166, 7.7, 0.3, 9.0], "400 to 500": [11.1, 0.157, 6.2, 0.27, 12.6], "500 to 600": [11.0, 0.165, 5.4, 0.22, 12.7], "600 to 700": [5.0, 0.085, 1.1, 0.1, 4.6], "700 to 800": [1.9, 0.029, 0.1, 0.06, 3.0], "800 to 900": [4.8, 0.062, 0.4, 0.09, 12.6], "900 to 1000": [6.7, 0.143, 1.1, 0.13, 22.2], "1000 to 1100": [2.7, 0.149, 0.4, 0.08, 8.0], "1100 to 1200": [0.2, 0.042, 0.0, 0.02, 0.7]}}, "dielectric_response": {"method": "Perturbation theory in r²SCAN+rVV10 by our DFT code, on a shifted 2×2×2 mesh, with the ions' part from the harmonic modes at Γ. One soft mode can dominate that part in a cell, so these are medians over every cell.", "known_error": "These weren't themselves checked against measurements. In 356 oxide cells both constants were a median 2% above those of a method in VASP, whose static constant erred by about 25% against measured oxides. That one was 1.6 to 1.8 times too high for five of nine films with much La or Zr, and only 0.4 to 0.6 of the four highest measured constants, those of Nb₂O₅, SrTa₂O₆, LaLuO₃ and a bismuth borate.", "electronic_dielectric_constant": 3.4, "static_dielectric_constant": 10.9, "mean_born_charges_e": {"In": 3.18, "O": -1.89, "Si": 3.17, "Zn": 2.12}}, "run_times": ["r²SCAN+rVV10 relaxation, perturbation theory with a field and Allen–Feldman sums in our DFT code, 6 runs (96 to 101 atoms): 426 to 779 s each on 16 vCPUs (AMD EPYC)."]}